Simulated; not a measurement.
{"material": "Nb on ZnO(10-10)", "family": "contacts to zinc oxide and gallium oxide", "design": {"semiconductor": "ZnO", "face": "(10-10)", "contact": "Nb"}, "name": "Nb on ZnO(10-10)", "semiconductor": "ZnO", "semiconductor_face": "(10-10)", "contact": "Nb", "contact_structure": "bcc", "contact_space_group": "Im-3m", "spin": "none, so any magnetic order is left out", "terminating_element": null, "segregated_element": null, "method": "Periodic cells of alternating semiconductor and contact, each with two interfaces and its own orientation of the contact, which takes the strain. The learned potential PET-MAD chose each cell's endings and arrangement. Our DFT code then relaxed all but the semiconductor's middle in r²SCAN (PAW, 480 eV). A barrier joins r²SCAN's Fermi level to the bulk's HSE06 band edges through the electrostatic potential in that middle, with spin–orbit coupling in the valence edge. It and the interface energy are means of the cell's two interfaces. The interface energy is against the bulk semiconductor and the strained contact, whose strain energy is the learned potential's, at the chemical potentials given, which are in the middle of any range that is left free, and against the pure element for any added atoms. That with no reservoir has each cell at the potentials that favour it least, of those that the two crystals allow. A relaxation has settled once its forces are under 0.12 eV/Å and the next step promises under 0.03 eV, or once they are under 0.35 eV/Å and two steps have gained under 0.03 eV.", "check_against_measurements": {"summary": "This method failed its comparison with measurements on such contacts. Against published electron barriers of 28 contacts on ZnO and β-Ga₂O₃, it was 0.57 eV off (root mean square), and 0.28 eV too low on average. The difference between two contacts was 0.75 eV off, which is worse than the 0.25 eV of predicting none, as it makes barriers vary with the metal far more than measured ones do. Compounds and interface energies are unchecked. That comparison came before the search was made to favour stoichiometric faces, and a rerun of most of its cases was still worse than predicting none. The calculated gaps of ZnO and β-Ga₂O₃ are only 2.50 and 4.19 eV, against a measured 3.35 (as quoted in Allen's thesis, University of Canterbury, 2008) and 4.88 (as quoted by Mock et al., Physical Review B 96, 245205, 2017), so hole barriers are probably too low. So these values are this method's, and aren't known to be a real contact's.", "properties": {}}, "notes": ["every interface is clean and at 0 K; the search lets the outer 3 to 4 Å of each crystal mix, which for a reactive metal can take up most or all of the contact, as that may be only 11 Å thick", "the search is short and can miss the lowest arrangement, and the barriers have no image lowering or band bending", "the k-mesh is shifted to leave out the zone's centre, so states at a band's very edge aren't sampled; a negative barrier means that the Fermi level lies in the band, and its size is rough", "VASP supplied the band edges' small steps from the k-mesh to the true extrema, and the spin–orbit shift", "in choosing the cells, any more or less O than a stoichiometric face has was priced at whichever end of the semiconductor's range of chemical potentials favours it least"], "caution": "Some of these results are doubtful; see the notes after them.", "electron_barrier_eV": -0.19, "hole_barrier_eV": 2.69, "hse06_band_gap_eV": 2.5, "interface_energy_J_per_m2": -0.74, "interface_energy_with_no_reservoir_J_per_m2": 0.31, "values_are": "means over the cells", "cells_without_a_result": 0, "barrier_standard_error_eV": 0.16, "barrier_standard_error_is": "from the 0.27 eV by which such a contact's cells usually scatter", "chemical_potentials_against_the_elements_eV": {"Zn": -1.64, "O": -1.64, "Nb": 0.0}, "cells": [{"contact_face": "(211)", "contact_strains_percent": [0.7, -5.7], "area_angstrom2": 50.8, "formula": "Nb33O54Zn47", "electron_barrier_eV": -0.35, "hole_barrier_eV": 2.85, "interface_energy_J_per_m2": -1.78, "k_mesh": [6, 4, 1], "largest_force_eV_per_angstrom": 0.113, "relaxation_settled": true, "thickest_mixed_layer_angstrom": 1.9, "contact_atoms": 33, "contact_atoms_over_3.6_angstrom_from_the_semiconductors": 15, "structure_from_the_learned_potential": {"lattice_angstrom": [[0.0, 5.226, 0.0], [-9.716, 0.0, 0.0], [-4.483, 2.591, 34.834]], "species": ["Nb", "Nb", "Nb", "Nb", "Nb", "Nb", "Nb", "O", "Nb", "Nb", "Nb", "O", "O", "Nb", "O", "Zn", "Zn", "O", "Zn", "O", "Zn", "O", "O", "Zn", "O", "O", "Zn", "Zn", "O", "Zn", "O", "Zn", "O", "Zn", "O", "Zn", "O", "O", "O", "Zn", "Zn", "Zn", "Zn", "O", "Zn", "O", "Zn", "O", "Zn", "O", "Zn", "O", "Zn", "O", "Zn", "O", "Zn", "O", "Zn", "O", "Zn", "O", "Zn", "O", "Zn", "O", "Zn", "O", "Zn", "O", "Zn", "O", "Zn", "O", "Zn", "O", "Zn", "O", "Zn", "O", "Zn", "O", "Zn", "O", "Zn", "O", "Zn", "O", "Zn", "O", "O", "Zn", "Zn", "Zn", "O", "O", "Zn", "O", "Zn", "O", "Zn", "O", "O", "Zn", "Zn", "O", "Zn", "O", "O", "O", "Nb", "Nb", "Nb", "O", "O", "Nb", "Nb", "Nb", "Nb", "Nb", "Nb", "Nb", "Nb", "Nb", "Nb", "Nb", "Nb", "Nb", "Nb", "Nb", "Nb", "Nb", "Nb", "Nb"], "cartesian_positions_angstrom": [[-2.542, 3.415, -15.846], [-0.242, 4.692, -15.801], [-7.551, 0.612, -15.681], [-5.072, 1.962, -15.689], [-9.671, 2.311, -14.39], [-4.658, 4.7, -14.36], [-7.152, 3.438, -14.351], [-3.723, 2.732, -14.228], [-2.446, 1.039, -14.01], [-9.594, 5.119, -13.041], [-6.606, 0.914, -12.996], [-6.076, 4.186, -12.711], [-4.416, 0.76, -12.542], [-4.73, 2.743, -12.387], [-1.722, 5.16, -12.343], [-1.558, 2.932, -12.214], [-8.5, 2.712, -11.999], [-8.174, 0.523, -11.791], [-4.815, 5.205, -10.366], [-4.824, 3.191, -10.404], [-1.634, 5.171, -10.268], [-1.619, 3.188, -10.241], [-8.137, 3.147, -10.146], [-8.099, 5.091, -9.945], [-3.254, 0.587, -9.409], [-6.375, 0.55, -9.359], [-6.455, 2.524, -9.363], [-3.216, 2.558, -9.326], [-0.071, 0.558, -9.278], [-0.064, 2.526, -9.234], [-6.46, 3.193, -7.529], [-3.247, 5.195, -7.472], [-3.253, 3.218, -7.511], [-6.443, 5.169, -7.423], [-0.01, 3.204, -7.42], [-0.026, 5.174, -7.367], [-8.076, 0.599, -6.564], [-4.842, 0.612, -6.548], [-1.657, 0.616, -6.539], [-8.073, 2.582, -6.529], [-4.859, 2.588, -6.525], [-1.65, 2.591, -6.505], [-4.856, -0.0, -4.643], [-4.858, 3.245, -4.693], [-1.625, 0.001, -4.637], [-1.623, 3.25, -4.676], [-8.094, -0.002, -4.646], [-8.093, 3.243, -4.692], [-6.478, 2.62, -3.74], [-6.478, 0.64, -3.74], [-3.239, 2.62, -3.74], [-3.239, 0.64, -3.74], [0.0, 2.62, -3.74], [0.0, 0.64, -3.74], [-3.239, 0.008, -1.87], [-3.239, 3.253, -1.87], [0.0, 0.008, -1.87], [0.0, 3.253, -1.87], [-6.478, 0.008, -1.87], [-6.478, 3.253, -1.87], [-4.858, 2.62, -0.935], [-4.858, 0.64, -0.935], [-1.619, 2.62, -0.935], [-1.619, 0.64, -0.935], [-8.097, 2.62, -0.935], [-8.097, 0.64, -0.935], [-1.619, 0.008, 0.935], [-1.619, 3.253, 0.935], [-8.097, 0.008, 0.935], [-8.097, 3.253, 0.935], [-4.858, 0.008, 0.935], [-4.858, 3.253, 0.935], [-3.239, 2.62, 1.87], [-3.239, 0.64, 1.87], [0.0, 2.62, 1.87], [0.0, 0.64, 1.87], [-6.478, 2.62, 1.87], [-6.478, 0.64, 1.87], [0.0, 0.008, 3.74], [0.0, 3.253, 3.74], [-6.478, 0.008, 3.74], [-6.478, 3.253, 3.74], [-3.239, 0.008, 3.74], [-3.239, 3.253, 3.74], [-1.618, 2.589, 4.611], [-1.62, 0.617, 4.685], [-8.113, 2.638, 4.657], [-8.09, 0.658, 4.668], [-4.85, 2.605, 4.63], [-4.849, 0.622, 4.718], [-1.685, 3.23, 6.458], [-8.131, 5.264, 6.511], [-1.557, 5.196, 6.538], [-4.784, 5.184, 6.562], [-4.866, 3.207, 6.575], [-8.148, 3.278, 6.594], [-6.522, 2.537, 7.261], [-6.426, 0.628, 7.417], [-3.218, 2.513, 7.372], [-9.709, 0.738, 7.443], [-0.104, 2.675, 7.526], [-3.177, 0.534, 7.574], [-0.762, 3.685, 9.071], [-6.95, -0.019, 9.191], [-9.264, 5.196, 9.285], [-3.4, 2.886, 9.346], [-2.812, 5.212, 9.405], [-6.444, 2.592, 10.09], [-5.28, 5.228, 10.279], [-0.425, 1.396, 10.527], [-4.696, 1.907, 10.481], [-1.826, 3.015, 10.644], [-6.776, 3.789, 11.697], [-0.405, 4.024, 11.889], [-7.714, 0.432, 11.95], [-1.779, 0.573, 12.001], [-4.25, 4.684, 12.011], [-8.971, 2.113, 12.086], [-3.98, 2.263, 13.236], [-6.39, 1.087, 13.405], [-8.905, 4.837, 13.499], [-1.621, 3.437, 13.582], [-8.361, 2.534, 14.864], [-5.948, 3.904, 14.756], [-1.057, 1.148, 14.878], [-3.547, 5.168, 14.817], [-7.945, 0.182, 16.274], [-5.539, 1.534, 16.222], [-0.676, 4.035, 16.281], [-3.123, 2.766, 16.248], [-7.568, 3.077, 17.703], [-5.15, 4.39, 17.622], [-0.274, 1.666, 17.687], [-2.698, 0.351, 17.645]]}, "structure_relaxed_in_r2scan": {"lattice_angstrom": [[0.0, 5.226, 0.0], [-9.716, 0.0, 0.0], [-4.478, 2.581, 34.805]], "species": ["Nb", "Nb", "Nb", "Nb", "Nb", "Nb", "Nb", "O", "Nb", "Nb", "Nb", "O", "O", "Nb", "O", "Zn", "Zn", "O", "Zn", "O", "Zn", "O", "O", "Zn", "O", "O", "Zn", "Zn", "O", "Zn", "O", "Zn", "O", "Zn", "O", "Zn", "O", "O", "O", "Zn", "Zn", "Zn", "Zn", "O", "Zn", "O", "Zn", "O", "Zn", "O", "Zn", "O", "Zn", "O", "Zn", "O", "Zn", "O", "Zn", "O", "Zn", "O", "Zn", "O", "Zn", "O", "Zn", "O", "Zn", "O", "Zn", "O", "Zn", "O", "Zn", "O", "Zn", "O", "Zn", "O", "Zn", "O", "Zn", "O", "Zn", "O", "Zn", "O", "Zn", "O", "O", "Zn", "Zn", "Zn", "O", "O", "Zn", "O", "Zn", "O", "Zn", "O", "O", "Zn", "Zn", "O", "Zn", "O", "O", "O", "Nb", "Nb", "Nb", "O", "O", "Nb", "Nb", "Nb", "Nb", "Nb", "Nb", "Nb", "Nb", "Nb", "Nb", "Nb", "Nb", "Nb", "Nb", "Nb", "Nb", "Nb", "Nb", "Nb"], "cartesian_positions_angstrom": [[-2.533, 3.395, -15.84], [-0.212, 4.697, -15.851], [-7.516, 0.614, -15.745], [-5.065, 1.964, -15.71], [-9.666, 2.307, -14.43], [-4.707, 4.696, -14.433], [-7.146, 3.427, -14.388], [-3.718, 2.754, -14.251], [-2.495, 1.04, -13.978], [-9.626, 5.1, -13.122], [-6.614, 0.923, -13.014], [-6.07, 4.183, -12.747], [-4.459, 0.81, -12.6], [-4.704, 2.773, -12.383], [-1.742, 5.113, -12.354], [-1.601, 2.928, -12.194], [-8.579, 2.691, -12.017], [-8.213, 0.498, -11.842], [-4.808, 5.219, -10.36], [-4.803, 3.216, -10.411], [-1.626, 5.192, -10.302], [-1.595, 3.22, -10.206], [-8.131, 3.144, -10.174], [-8.104, 5.091, -9.991], [-3.245, 0.61, -9.417], [-6.384, 0.564, -9.381], [-6.454, 2.54, -9.382], [-3.196, 2.58, -9.328], [-0.062, 0.573, -9.297], [-0.043, 2.543, -9.229], [-6.454, 3.204, -7.535], [-3.24, 5.207, -7.49], [-3.253, 3.229, -7.498], [-6.441, 5.182, -7.45], [-0.002, 3.218, -7.406], [-0.024, 5.189, -7.396], [-8.073, 0.608, -6.568], [-4.841, 0.617, -6.55], [-1.651, 0.625, -6.539], [-8.064, 2.591, -6.532], [-4.858, 2.594, -6.529], [-1.646, 2.602, -6.508], [-4.856, 0.003, -4.658], [-4.859, 3.248, -4.684], [-1.624, 0.004, -4.652], [-1.624, 3.254, -4.666], [-8.095, 0.002, -4.664], [-8.091, 3.247, -4.683], [-6.478, 2.62, -3.74], [-6.478, 0.64, -3.74], [-3.239, 2.62, -3.74], [-3.239, 0.64, -3.74], [0.0, 2.62, -3.74], [0.0, 0.64, -3.74], [-3.239, 0.008, -1.87], [-3.239, 3.253, -1.87], [0.0, 0.008, -1.87], [0.0, 3.253, -1.87], [-6.478, 0.008, -1.87], [-6.478, 3.253, -1.87], [-4.858, 2.62, -0.935], [-4.858, 0.64, -0.935], [-1.619, 2.62, -0.935], [-1.619, 0.64, -0.935], [-8.097, 2.62, -0.935], [-8.097, 0.64, -0.935], [-1.619, 0.008, 0.935], [-1.619, 3.253, 0.935], [-8.097, 0.008, 0.935], [-8.097, 3.253, 0.935], [-4.858, 0.008, 0.935], [-4.858, 3.253, 0.935], [-3.239, 2.62, 1.87], [-3.239, 0.64, 1.87], [0.0, 2.62, 1.87], [0.0, 0.64, 1.87], [-6.478, 2.62, 1.87], [-6.478, 0.64, 1.87], [0.0, 0.008, 3.74], [0.0, 3.253, 3.74], [-6.478, 0.008, 3.74], [-6.478, 3.253, 3.74], [-3.239, 0.008, 3.74], [-3.239, 3.253, 3.74], [-1.617, 2.589, 4.618], [-1.622, 0.622, 4.67], [-8.116, 2.636, 4.672], [-8.09, 0.656, 4.673], [-4.85, 2.608, 4.644], [-4.847, 0.627, 4.714], [-1.712, 3.246, 6.444], [-8.125, 5.294, 6.547], [-1.568, 5.207, 6.532], [-4.799, 5.202, 6.58], [-4.878, 3.225, 6.571], [-8.171, 3.301, 6.585], [-6.547, 2.573, 7.268], [-6.422, 0.67, 7.438], [-3.229, 2.527, 7.387], [-9.736, 0.784, 7.417], [-0.131, 2.717, 7.553], [-3.181, 0.542, 7.588], [-0.855, 3.762, 9.045], [-6.962, 0.05, 9.257], [-9.298, 5.215, 9.26], [-3.393, 2.895, 9.348], [-2.758, 5.152, 9.367], [-6.446, 2.536, 10.191], [-5.244, 5.2, 10.246], [-0.424, 1.435, 10.542], [-4.685, 1.887, 10.476], [-1.853, 2.998, 10.693], [-6.73, 3.725, 11.835], [-0.368, 3.989, 11.841], [-7.678, 0.367, 11.958], [-1.744, 0.554, 12.021], [-4.225, 4.668, 12.027], [-8.947, 2.08, 12.114], [-3.952, 2.254, 13.297], [-6.35, 1.031, 13.438], [-8.876, 4.818, 13.505], [-1.588, 3.411, 13.557], [-8.343, 2.515, 14.868], [-5.92, 3.893, 14.824], [-1.057, 1.128, 14.871], [-3.521, 5.132, 14.809], [-7.932, 0.191, 16.26], [-5.519, 1.502, 16.242], [-0.672, 4.03, 16.256], [-3.092, 2.731, 16.207], [-7.535, 3.092, 17.678], [-5.12, 4.368, 17.588], [-0.26, 1.668, 17.623], [-2.693, 0.32, 17.591]]}}, {"contact_face": "(310)", "contact_strains_percent": [0.1, -1.9], "area_angstrom2": 67.7, "formula": "Nb48O67Zn64", "electron_barrier_eV": -0.13, "hole_barrier_eV": 2.63, "interface_energy_J_per_m2": -0.1, "k_mesh": [4, 4, 1], "largest_force_eV_per_angstrom": 0.101, "relaxation_settled": true, "thickest_mixed_layer_angstrom": 0.2, "contact_atoms": 48, "contact_atoms_over_3.6_angstrom_from_the_semiconductors": 25, "structure_from_the_learned_potential": {"lattice_angstrom": [[6.478, 0.0, 0.0], [0.0, 10.451, 0.0], [0.161, -3.784, 35.665]], "species": ["Nb", "Nb", "Nb", "Nb", "Nb", "Nb", "Nb", "Nb", "Nb", "Nb", "Nb", "Nb", "O", "O", "Nb", "Nb", "Nb", "Nb", "O", "O", "Zn", "Zn", "O", "O", "Zn", "Zn", "O", "O", "Zn", "Zn", "Zn", "Zn", "O", "O", "O", "O", "O", "O", "Zn", "Zn", "Zn", "Zn", "O", "O", "Zn", "Zn", "Zn", "Zn", "O", "O", "O", "O", "O", "O", "Zn", "Zn", "Zn", "Zn", "Zn", "O", "Zn", "O", "Zn", "O", "Zn", "O", "Zn", "O", "Zn", "O", "Zn", "O", "Zn", "O", "Zn", "O", "Zn", "O", "Zn", "O", "Zn", "O", "Zn", "O", "Zn", "O", "Zn", "O", "Zn", "O", "Zn", "O", "Zn", "O", "Zn", "O", "Zn", "O", "Zn", "O", "Zn", "O", "Zn", "O", "Zn", "O", "Zn", "O", "Zn", "O", "Zn", "O", "Zn", "O", "Zn", "O", "Zn", "O", "Zn", "O", "Zn", "O", "Zn", "Zn", "Zn", "O", "Zn", "O", "O", "O", "O", "Zn", "Zn", "Zn", "Zn", "O", "O", "O", "Zn", "O", "O", "O", "Zn", "Zn", "Zn", "O", "O", "Nb", "Nb", "Nb", "Nb", "Nb", "Nb", "Nb", "Nb", "Nb", "Nb", "Nb", "Nb", "Nb", "Nb", "Nb", "Nb", "Nb", "Nb", "Nb", "Nb", "Nb", "Nb", "Nb", "Nb", "Nb", "Nb", "Nb", "Nb", "Nb", "Nb", "Nb", "Nb"], "cartesian_positions_angstrom": [[0.753, 0.693, -16.478], [2.497, 5.921, -16.469], [5.696, 5.911, -16.453], [4.031, 0.686, -16.464], [0.916, 3.881, -15.603], [2.335, 9.107, -15.605], [4.165, 3.798, -15.421], [5.561, 9.025, -15.428], [5.802, 1.765, -14.326], [2.487, 1.765, -14.351], [0.762, 6.987, -14.343], [3.924, 6.992, -14.319], [0.795, 3.254, -13.51], [2.452, 8.479, -13.512], [2.616, 4.783, -13.316], [0.625, 10.007, -13.323], [5.853, 4.905, -13.309], [3.864, 10.141, -13.309], [4.215, 5.751, -12.334], [5.506, 0.524, -12.333], [4.302, 2.786, -12.359], [5.409, 8.023, -12.343], [1.166, 5.643, -12.078], [2.073, 0.401, -12.073], [1.287, 7.692, -11.812], [1.955, 2.449, -11.813], [4.894, 8.406, -10.406], [4.821, 3.179, -10.416], [4.724, 5.157, -10.308], [4.99, 10.386, -10.306], [1.502, 5.108, -10.134], [1.733, 10.331, -10.127], [1.564, 3.138, -10.116], [1.672, 8.363, -10.105], [6.323, 5.793, -9.365], [3.391, 0.569, -9.364], [3.154, 5.783, -9.354], [0.083, 0.558, -9.352], [6.352, 2.531, -9.322], [3.361, 7.755, -9.317], [6.422, 7.767, -9.26], [3.293, 2.545, -9.267], [3.27, 8.426, -7.488], [6.446, 3.2, -7.491], [6.43, 5.175, -7.437], [3.284, 10.402, -7.436], [3.213, 5.19, -7.429], [0.023, 10.416, -7.427], [3.244, 3.214, -7.461], [6.471, 8.44, -7.456], [1.581, 5.831, -6.564], [1.656, 0.606, -6.563], [4.827, 5.834, -6.539], [4.887, 0.609, -6.538], [1.602, 2.588, -6.536], [1.637, 7.814, -6.534], [4.863, 7.809, -6.491], [4.852, 2.584, -6.494], [4.859, 0.001, -4.638], [4.858, 8.477, -4.67], [4.857, 5.227, -4.639], [4.858, 3.251, -4.671], [1.621, 0.001, -4.653], [1.621, 8.471, -4.694], [1.617, 5.226, -4.653], [1.618, 3.245, -4.696], [3.239, 7.846, -3.74], [3.239, 5.866, -3.74], [3.239, 2.62, -3.74], [3.239, 0.64, -3.74], [6.478, 7.846, -3.74], [6.478, 5.866, -3.74], [6.478, 2.62, -3.74], [6.478, 0.64, -3.74], [6.478, 0.008, -1.87], [6.478, 8.479, -1.87], [6.478, 5.233, -1.87], [6.478, 3.253, -1.87], [3.239, 0.008, -1.87], [3.239, 8.479, -1.87], [3.239, 5.233, -1.87], [3.239, 3.253, -1.87], [4.858, 7.846, -0.935], [4.858, 5.866, -0.935], [4.858, 2.62, -0.935], [4.858, 0.64, -0.935], [1.619, 7.846, -0.935], [1.619, 5.866, -0.935], [1.619, 2.62, -0.935], [1.619, 0.64, -0.935], [1.619, 0.008, 0.935], [1.619, 8.479, 0.935], [1.619, 5.233, 0.935], [1.619, 3.253, 0.935], [4.858, 0.008, 0.935], [4.858, 8.479, 0.935], [4.858, 5.233, 0.935], [4.858, 3.253, 0.935], [6.478, 7.846, 1.87], [6.478, 5.866, 1.87], [6.478, 2.62, 1.87], [6.478, 0.64, 1.87], [3.239, 7.846, 1.87], [3.239, 5.866, 1.87], [3.239, 2.62, 1.87], [3.239, 0.64, 1.87], [3.239, 0.008, 3.74], [3.239, 8.479, 3.74], [3.239, 5.233, 3.74], [3.239, 3.253, 3.74], [6.478, 0.008, 3.74], [6.478, 8.479, 3.74], [6.478, 5.233, 3.74], [6.478, 3.253, 3.74], [1.626, 7.842, 4.65], [1.605, 5.867, 4.711], [1.614, 2.61, 4.623], [1.619, 0.629, 4.682], [4.864, 7.841, 4.628], [4.848, 5.866, 4.688], [4.856, 2.599, 4.627], [4.875, 0.62, 4.698], [1.648, 10.457, 6.523], [4.735, 5.202, 6.52], [5.01, 10.443, 6.553], [1.483, 3.23, 6.502], [1.495, 5.194, 6.557], [4.765, 3.239, 6.508], [5.025, 8.46, 6.526], [1.738, 8.473, 6.595], [3.334, 0.681, 7.323], [3.126, 2.639, 7.368], [0.146, 7.72, 7.366], [3.41, 7.829, 7.404], [6.364, 2.548, 7.406], [3.11, 5.892, 7.472], [6.338, 5.81, 7.525], [0.103, 0.583, 7.63], [3.196, 0.098, 9.118], [2.723, 3.346, 9.198], [4.066, 8.701, 9.222], [6.035, 3.263, 9.229], [5.756, 5.461, 9.384], [2.996, 5.491, 9.408], [0.726, 0.26, 9.566], [0.776, 7.49, 9.72], [4.259, 1.29, 10.332], [4.385, 3.304, 10.519], [5.582, 8.304, 10.509], [1.149, 3.227, 10.512], [2.465, 8.301, 10.521], [0.983, 6.094, 11.561], [2.568, 0.928, 11.614], [4.245, 6.18, 11.655], [5.717, 0.946, 11.761], [0.883, 9.294, 12.721], [2.645, 4.088, 12.771], [5.893, 4.083, 12.785], [4.116, 9.287, 12.8], [2.504, 7.246, 13.74], [5.814, 7.242, 13.759], [1.003, 2.024, 13.802], [4.237, 2.02, 13.819], [5.826, 10.38, 14.886], [2.563, 10.388, 14.857], [0.961, 5.169, 14.843], [4.202, 5.182, 14.868], [0.934, 8.308, 15.927], [4.173, 8.32, 15.955], [2.62, 3.092, 15.938], [5.855, 3.096, 15.972], [2.54, 6.275, 17.007], [5.782, 6.276, 17.025], [4.254, 1.044, 17.044], [1.025, 1.043, 17.024], [4.2, 4.192, 18.121], [0.93, 4.187, 18.08], [5.846, 9.413, 18.119], [2.638, 9.411, 18.08]]}, "structure_relaxed_in_r2scan": {"lattice_angstrom": [[6.478, 0.0, 0.0], [0.0, 10.451, 0.0], [0.133, -3.872, 35.535]], "species": ["Nb", "Nb", "Nb", "Nb", "Nb", "Nb", "Nb", "Nb", "Nb", "Nb", "Nb", "Nb", "O", "O", "Nb", "Nb", "Nb", "Nb", "O", "O", "Zn", "Zn", "O", "O", "Zn", "Zn", "O", "O", "Zn", "Zn", "Zn", "Zn", "O", "O", "O", "O", "O", "O", "Zn", "Zn", "Zn", "Zn", "O", "O", "Zn", "Zn", "Zn", "Zn", "O", "O", "O", "O", "O", "O", "Zn", "Zn", "Zn", "Zn", "Zn", "O", "Zn", "O", "Zn", "O", "Zn", "O", "Zn", "O", "Zn", "O", "Zn", "O", "Zn", "O", "Zn", "O", "Zn", "O", "Zn", "O", "Zn", "O", "Zn", "O", "Zn", "O", "Zn", "O", "Zn", "O", "Zn", "O", "Zn", "O", "Zn", "O", "Zn", "O", "Zn", "O", "Zn", "O", "Zn", "O", "Zn", "O", "Zn", "O", "Zn", "O", "Zn", "O", "Zn", "O", "Zn", "O", "Zn", "O", "Zn", "O", "Zn", "O", "Zn", "Zn", "Zn", "O", "Zn", "O", "O", "O", "O", "Zn", "Zn", "Zn", "Zn", "O", "O", "O", "Zn", "O", "O", "O", "Zn", "Zn", "Zn", "O", "O", "Nb", "Nb", "Nb", "Nb", "Nb", "Nb", "Nb", "Nb", "Nb", "Nb", "Nb", "Nb", "Nb", "Nb", "Nb", "Nb", "Nb", "Nb", "Nb", "Nb", "Nb", "Nb", "Nb", "Nb", "Nb", "Nb", "Nb", "Nb", "Nb", "Nb", "Nb", "Nb"], "cartesian_positions_angstrom": [[0.744, 0.687, -16.472], [2.511, 5.898, -16.501], [5.717, 5.894, -16.475], [4.012, 0.678, -16.471], [0.906, 3.883, -15.538], [2.348, 9.109, -15.59], [4.154, 3.799, -15.378], [5.563, 9.029, -15.456], [5.749, 1.708, -14.336], [2.413, 1.784, -14.358], [0.831, 7.01, -14.404], [3.973, 6.966, -14.358], [0.807, 3.236, -13.438], [2.413, 8.487, -13.483], [2.624, 4.851, -13.31], [0.61, 9.974, -13.334], [5.898, 4.901, -13.307], [3.823, 10.12, -13.325], [4.285, 5.859, -12.323], [5.468, 0.506, -12.336], [4.284, 2.85, -12.421], [5.384, 8.007, -12.35], [1.153, 5.67, -12.062], [2.068, 0.462, -12.138], [1.243, 7.696, -11.79], [1.978, 2.512, -11.79], [4.879, 8.451, -10.398], [4.836, 3.23, -10.423], [4.721, 5.208, -10.35], [5.0, 10.434, -10.36], [1.493, 5.144, -10.138], [1.744, 10.382, -10.191], [1.57, 3.18, -10.064], [1.671, 8.416, -10.084], [6.313, 5.84, -9.356], [3.399, 0.607, -9.382], [3.155, 5.816, -9.354], [0.091, 0.589, -9.368], [6.346, 2.563, -9.335], [3.357, 7.791, -9.328], [6.413, 7.824, -9.284], [3.317, 2.593, -9.295], [3.27, 8.452, -7.471], [6.444, 3.223, -7.474], [6.423, 5.2, -7.465], [3.29, 10.43, -7.482], [3.215, 5.212, -7.456], [0.028, 10.443, -7.467], [3.253, 3.234, -7.454], [6.467, 8.465, -7.448], [1.579, 5.847, -6.562], [1.662, 0.622, -6.567], [4.824, 5.852, -6.529], [4.891, 0.622, -6.538], [1.606, 2.607, -6.556], [1.634, 7.832, -6.55], [4.862, 7.828, -6.5], [4.854, 2.598, -6.501], [4.859, 0.005, -4.66], [4.858, 8.48, -4.655], [4.857, 5.229, -4.656], [4.858, 3.253, -4.656], [1.622, 0.006, -4.678], [1.621, 8.474, -4.684], [1.617, 5.229, -4.675], [1.618, 3.246, -4.687], [3.239, 7.846, -3.74], [3.239, 5.866, -3.74], [3.239, 2.62, -3.74], [3.239, 0.64, -3.74], [6.478, 7.846, -3.74], [6.478, 5.866, -3.74], [6.478, 2.62, -3.74], [6.478, 0.64, -3.74], [6.478, 0.008, -1.87], [6.478, 8.479, -1.87], [6.478, 5.233, -1.87], [6.478, 3.253, -1.87], [3.239, 0.008, -1.87], [3.239, 8.479, -1.87], [3.239, 5.233, -1.87], [3.239, 3.253, -1.87], [4.858, 7.846, -0.935], [4.858, 5.866, -0.935], [4.858, 2.62, -0.935], [4.858, 0.64, -0.935], [1.619, 7.846, -0.935], [1.619, 5.866, -0.935], [1.619, 2.62, -0.935], [1.619, 0.64, -0.935], [1.619, 0.008, 0.935], [1.619, 8.479, 0.935], [1.619, 5.233, 0.935], [1.619, 3.253, 0.935], [4.858, 0.008, 0.935], [4.858, 8.479, 0.935], [4.858, 5.233, 0.935], [4.858, 3.253, 0.935], [6.478, 7.846, 1.87], [6.478, 5.866, 1.87], [6.478, 2.62, 1.87], [6.478, 0.64, 1.87], [3.239, 7.846, 1.87], [3.239, 5.866, 1.87], [3.239, 2.62, 1.87], [3.239, 0.64, 1.87], [3.239, 0.008, 3.74], [3.239, 8.479, 3.74], [3.239, 5.233, 3.74], [3.239, 3.253, 3.74], [6.478, 0.008, 3.74], [6.478, 8.479, 3.74], [6.478, 5.233, 3.74], [6.478, 3.253, 3.74], [1.624, 7.848, 4.681], [1.606, 5.87, 4.687], [1.614, 2.603, 4.638], [1.617, 0.622, 4.676], [4.869, 7.846, 4.659], [4.848, 5.869, 4.669], [4.856, 2.596, 4.651], [4.878, 0.618, 4.689], [1.643, 10.471, 6.556], [4.757, 5.212, 6.527], [5.021, 10.45, 6.583], [1.486, 3.242, 6.482], [1.509, 5.205, 6.562], [4.776, 3.248, 6.502], [5.056, 8.465, 6.533], [1.748, 8.484, 6.582], [3.341, 0.704, 7.307], [3.133, 2.662, 7.384], [0.173, 7.757, 7.462], [3.421, 7.846, 7.415], [6.382, 2.546, 7.432], [3.13, 5.909, 7.446], [6.354, 5.835, 7.496], [0.106, 0.588, 7.653], [3.166, 0.159, 9.13], [2.706, 3.388, 9.156], [4.016, 8.733, 9.171], [6.068, 3.359, 9.173], [5.772, 5.443, 9.362], [2.932, 5.46, 9.396], [0.773, 0.287, 9.712], [0.708, 7.683, 9.54], [4.266, 1.365, 10.3], [4.432, 3.333, 10.527], [5.531, 8.363, 10.494], [1.162, 3.287, 10.557], [2.408, 8.319, 10.516], [0.945, 6.195, 11.508], [2.625, 1.015, 11.681], [4.195, 6.248, 11.611], [5.703, 1.041, 11.828], [0.845, 9.356, 12.722], [2.646, 4.169, 12.743], [5.918, 4.208, 12.743], [4.069, 9.349, 12.806], [2.469, 7.318, 13.726], [5.737, 7.343, 13.731], [1.004, 2.095, 13.829], [4.239, 2.102, 13.826], [5.791, 10.415, 14.871], [2.551, 10.41, 14.876], [0.931, 5.252, 14.799], [4.17, 5.241, 14.767], [0.88, 8.341, 15.867], [4.118, 8.337, 15.899], [2.608, 3.111, 15.875], [5.87, 3.119, 15.892], [2.506, 6.249, 16.893], [5.734, 6.257, 16.92], [4.248, 0.986, 16.997], [1.013, 0.976, 16.946], [4.182, 4.124, 17.971], [0.934, 4.131, 17.954], [5.81, 9.337, 18.032], [2.588, 9.337, 18.02]]}}, {"contact_face": "(110)", "contact_strains_percent": [2.7, -5.0], "area_angstrom2": 67.7, "formula": "Nb54O67Zn63", "electron_barrier_eV": -0.08, "hole_barrier_eV": 2.58, "interface_energy_J_per_m2": -0.35, "rough_electron_barriers_at_the_semiconductors_upper_and_lower_faces_from_the_field_in_its_middle_eV": [-0.24, 0.07], "k_mesh": [6, 2, 1], "largest_force_eV_per_angstrom": 0.119, "relaxation_settled": true, "thickest_mixed_layer_angstrom": 0.0, "contact_atoms": 54, "contact_atoms_over_3.6_angstrom_from_the_semiconductors": 36, "structure_from_the_learned_potential": {"lattice_angstrom": [[0.0, 5.226, 0.0], [-12.955, 0.0, 0.0], [-5.879, -1.624, 36.717]], "species": ["Nb", "Nb", "Nb", "Nb", "Nb", "Nb", "Nb", "Nb", "Nb", "Nb", "Nb", "Nb", "Nb", "Nb", "Nb", "Nb", "Nb", "Nb", "O", "O", "O", "O", "O", "O", "Zn", "Zn", "Zn", "Zn", "Zn", "Zn", "Zn", "O", "O", "O", "O", "O", "O", "Zn", "O", "O", "Zn", "Zn", "Zn", "Zn", "Zn", "O", "Zn", "O", "Zn", "O", "O", "O", "O", "O", "O", "Zn", "Zn", "Zn", "Zn", "Zn", "O", "Zn", "O", "Zn", "O", "Zn", "O", "Zn", "O", "Zn", "O", "Zn", "O", "Zn", "O", "Zn", "O", "Zn", "O", "Zn", "O", "Zn", "O", "Zn", "O", "Zn", "O", "Zn", "O", "Zn", "O", "Zn", "O", "Zn", "O", "Zn", "O", "Zn", "O", "Zn", "O", "Zn", "O", "Zn", "O", "Zn", "O", "Zn", "O", "Zn", "O", "Zn", "O", "Zn", "O", "Zn", "O", "Zn", "O", "Zn", "O", "Zn", "O", "Zn", "Zn", "Zn", "Zn", "O", "O", "O", "O", "O", "O", "O", "O", "Zn", "Zn", "Zn", "Zn", "Zn", "Zn", "Zn", "Zn", "O", "O", "O", "O", "O", "Nb", "Nb", "Nb", "Nb", "Nb", "Nb", "Nb", "Nb", "Nb", "Nb", "Nb", "Nb", "Nb", "Nb", "Nb", "Nb", "Nb", "Nb", "Nb", "Nb", "Nb", "Nb", "Nb", "Nb", "Nb", "Nb", "Nb", "Nb", "Nb", "Nb", "Nb", "Nb", "Nb", "Nb", "Nb", "Nb"], "cartesian_positions_angstrom": [[-1.382, 4.803, -16.155], [-12.89, 2.458, -16.139], [-2.857, 1.872, -16.124], [-10.002, 3.015, -16.082], [-11.458, 0.1, -16.098], [-4.297, 4.184, -16.063], [-7.137, 3.585, -16.034], [-8.565, 0.677, -16.039], [-5.716, 1.277, -16.022], [-2.027, 3.435, -13.864], [-10.775, 1.433, -13.754], [-3.579, 0.392, -13.685], [-0.692, 1.053, -13.729], [-7.973, 2.071, -13.66], [-9.221, 4.453, -13.636], [-12.13, 3.864, -13.67], [-6.368, 5.066, -13.606], [-4.953, 2.745, -13.589], [-12.338, 2.126, -12.568], [-3.553, 3.866, -12.517], [-0.83, 4.534, -12.518], [-10.873, 5.046, -12.368], [-7.978, 0.391, -12.307], [-5.079, 0.903, -12.28], [-2.256, 2.002, -11.621], [-9.837, 2.765, -11.571], [-6.602, 3.082, -11.51], [-1.554, 4.966, -10.481], [-4.88, 5.227, -10.422], [-11.282, 5.102, -10.358], [-8.092, 5.234, -10.296], [-8.101, 3.207, -10.136], [-5.088, 3.264, -10.141], [-11.139, 3.134, -10.137], [-1.697, 3.064, -10.126], [-3.204, 0.564, -9.545], [-12.932, 0.485, -9.531], [-12.878, 2.479, -9.451], [-6.478, 0.592, -9.348], [-9.701, 0.562, -9.353], [-3.439, 2.573, -9.289], [-6.524, 2.507, -9.018], [-9.659, 2.493, -9.021], [-3.216, 5.213, -7.575], [-0.008, 5.164, -7.574], [-12.946, 3.178, -7.579], [-6.459, 5.198, -7.437], [-3.26, 3.23, -7.478], [-9.728, 5.19, -7.423], [-6.486, 3.24, -7.278], [-9.714, 3.23, -7.288], [-1.608, 0.6, -6.625], [-4.813, 0.617, -6.587], [-11.378, 0.598, -6.586], [-8.094, 0.61, -6.545], [-1.602, 2.594, -6.583], [-11.418, 2.579, -6.498], [-4.807, 2.59, -6.455], [-8.102, 2.568, -6.392], [-4.851, 0.016, -4.668], [-4.854, 3.266, -4.643], [-1.619, 0.007, -4.699], [-1.617, 3.24, -4.722], [-11.343, 0.006, -4.668], [-11.343, 3.251, -4.672], [-8.097, 0.01, -4.638], [-8.097, 3.272, -4.602], [-6.478, 2.62, -3.74], [-6.478, 0.64, -3.74], [-3.239, 2.62, -3.74], [-3.239, 0.64, -3.74], [0.0, 2.62, -3.74], [0.0, 0.64, -3.74], [-9.716, 2.62, -3.74], [-9.716, 0.64, -3.74], [-3.239, 0.008, -1.87], [-3.239, 3.253, -1.87], [0.0, 0.008, -1.87], [0.0, 3.253, -1.87], [-9.716, 0.008, -1.87], [-9.716, 3.253, -1.87], [-6.478, 0.008, -1.87], [-6.478, 3.253, -1.87], [-4.858, 2.62, -0.935], [-4.858, 0.64, -0.935], [-1.619, 2.62, -0.935], [-1.619, 0.64, -0.935], [-11.336, 2.62, -0.935], [-11.336, 0.64, -0.935], [-8.097, 2.62, -0.935], [-8.097, 0.64, -0.935], [-1.619, 0.008, 0.935], [-1.619, 3.253, 0.935], [-11.336, 0.008, 0.935], [-11.336, 3.253, 0.935], [-8.097, 0.008, 0.935], [-8.097, 3.253, 0.935], [-4.858, 0.008, 0.935], [-4.858, 3.253, 0.935], [-3.239, 2.62, 1.87], [-3.239, 0.64, 1.87], [0.0, 2.62, 1.87], [0.0, 0.64, 1.87], [-9.716, 2.62, 1.87], [-9.716, 0.64, 1.87], [-6.478, 2.62, 1.87], [-6.478, 0.64, 1.87], [0.0, 0.008, 3.74], [0.0, 3.253, 3.74], [-9.716, 0.008, 3.74], [-9.716, 3.253, 3.74], [-6.478, 0.008, 3.74], [-6.478, 3.253, 3.74], [-3.239, 0.008, 3.74], [-3.239, 3.253, 3.74], [-1.613, 2.657, 4.69], [-1.626, 0.684, 4.611], [-11.338, 2.628, 4.686], [-11.34, 0.644, 4.675], [-8.091, 2.615, 4.668], [-8.099, 0.64, 4.64], [-4.853, 2.635, 4.682], [-4.863, 0.66, 4.63], [-8.118, 5.104, 6.403], [-4.902, 5.17, 6.409], [-1.673, 5.251, 6.407], [-11.421, 5.22, 6.51], [-1.58, 3.303, 6.618], [-4.823, 3.217, 6.634], [-11.273, 3.226, 6.636], [-8.031, 3.136, 6.646], [-0.077, 0.791, 7.294], [-3.298, 0.699, 7.303], [-6.519, 0.564, 7.328], [-9.723, 0.503, 7.344], [-9.663, 2.425, 7.501], [-3.169, 2.679, 7.588], [-6.391, 2.51, 7.617], [-12.895, 2.789, 7.639], [-9.677, 4.648, 8.946], [-0.854, 0.514, 8.99], [-6.806, 4.981, 9.036], [-3.832, 0.126, 9.034], [-0.023, 3.728, 9.575], [-2.902, 3.08, 9.618], [-5.759, 2.469, 9.659], [-11.446, 1.418, 9.744], [-8.579, 1.895, 9.792], [-10.185, 2.553, 10.947], [-7.321, 3.113, 10.971], [-4.486, 3.666, 10.963], [-11.601, 4.916, 10.945], [-1.625, 4.254, 10.968], [-0.025, 2.096, 11.031], [-2.802, 1.467, 11.06], [-5.661, 0.893, 11.127], [-8.576, 0.312, 11.175], [-10.878, 1.114, 13.373], [-12.309, 3.449, 13.364], [-2.225, 2.852, 13.399], [-3.666, 5.173, 13.415], [-0.793, 0.531, 13.396], [-9.463, 4.018, 13.403], [-5.089, 2.28, 13.416], [-6.557, 4.592, 13.432], [-7.978, 1.712, 13.423], [-1.511, 4.301, 15.81], [-0.074, 1.977, 15.807], [-11.608, 4.88, 15.8], [-4.391, 3.715, 15.818], [-2.937, 1.39, 15.826], [-7.289, 3.138, 15.814], [-5.826, 0.81, 15.82], [-10.174, 2.557, 15.793], [-8.732, 0.235, 15.812], [-2.211, 2.838, 18.246], [-0.786, 0.518, 18.249], [-12.317, 3.424, 18.253], [-5.098, 2.262, 18.224], [-3.655, 5.161, 18.242], [-8.016, 1.688, 18.212], [-6.562, 4.595, 18.216], [-10.895, 1.107, 18.242], [-9.465, 4.013, 18.228]]}, "structure_relaxed_in_r2scan": {"lattice_angstrom": [[0.0, 5.226, 0.0], [-12.955, 0.0, 0.0], [-5.825, -1.64, 36.658]], "species": ["Nb", "Nb", "Nb", "Nb", "Nb", "Nb", "Nb", "Nb", "Nb", "Nb", "Nb", "Nb", "Nb", "Nb", "Nb", "Nb", "Nb", "Nb", "O", "O", "O", "O", "O", "O", "Zn", "Zn", "Zn", "Zn", "Zn", "Zn", "Zn", "O", "O", "O", "O", "O", "O", "Zn", "O", "O", "Zn", "Zn", "Zn", "Zn", "Zn", "O", "Zn", "O", "Zn", "O", "O", "O", "O", "O", "O", "Zn", "Zn", "Zn", "Zn", "Zn", "O", "Zn", "O", "Zn", "O", "Zn", "O", "Zn", "O", "Zn", "O", "Zn", "O", "Zn", "O", "Zn", "O", "Zn", "O", "Zn", "O", "Zn", "O", "Zn", "O", "Zn", "O", "Zn", "O", "Zn", "O", "Zn", "O", "Zn", "O", "Zn", "O", "Zn", "O", "Zn", "O", "Zn", "O", "Zn", "O", "Zn", "O", "Zn", "O", "Zn", "O", "Zn", "O", "Zn", "O", "Zn", "O", "Zn", "O", "Zn", "O", "Zn", "O", "Zn", "Zn", "Zn", "Zn", "O", "O", "O", "O", "O", "O", "O", "O", "Zn", "Zn", "Zn", "Zn", "Zn", "Zn", "Zn", "Zn", "O", "O", "O", "O", "O", "Nb", "Nb", "Nb", "Nb", "Nb", "Nb", "Nb", "Nb", "Nb", "Nb", "Nb", "Nb", "Nb", "Nb", "Nb", "Nb", "Nb", "Nb", "Nb", "Nb", "Nb", "Nb", "Nb", "Nb", "Nb", "Nb", "Nb", "Nb", "Nb", "Nb", "Nb", "Nb", "Nb", "Nb", "Nb", "Nb"], "cartesian_positions_angstrom": [[-1.376, 4.805, -16.158], [-12.903, 2.448, -16.132], [-2.855, 1.879, -16.125], [-10.017, 3.006, -16.078], [-11.449, 0.105, -16.099], [-4.301, 4.189, -16.084], [-7.164, 3.571, -16.034], [-8.576, 0.68, -16.05], [-5.721, 1.278, -16.043], [-2.032, 3.427, -13.88], [-10.766, 1.436, -13.75], [-3.585, 0.356, -13.708], [-0.683, 1.066, -13.74], [-7.953, 2.059, -13.654], [-9.233, 4.431, -13.671], [-12.144, 3.873, -13.695], [-6.374, 5.054, -13.658], [-4.933, 2.724, -13.637], [-12.319, 2.108, -12.564], [-3.553, 3.801, -12.492], [-0.806, 4.535, -12.508], [-10.858, 5.026, -12.351], [-7.971, 0.36, -12.313], [-5.067, 0.873, -12.29], [-2.272, 2.05, -11.606], [-9.854, 2.805, -11.564], [-6.564, 3.079, -11.512], [-1.543, 5.001, -10.546], [-4.869, 5.244, -10.451], [-11.284, 5.128, -10.383], [-8.088, 5.236, -10.323], [-8.088, 3.224, -10.138], [-5.101, 3.292, -10.116], [-11.129, 3.158, -10.114], [-1.706, 3.108, -10.108], [-3.209, 0.593, -9.545], [-12.931, 0.506, -9.532], [-12.884, 2.499, -9.468], [-6.48, 0.604, -9.357], [-9.693, 0.574, -9.361], [-3.441, 2.596, -9.283], [-6.535, 2.517, -9.009], [-9.639, 2.503, -9.021], [-3.215, 5.224, -7.6], [-0.008, 5.171, -7.599], [-12.946, 3.186, -7.571], [-6.457, 5.204, -7.462], [-3.263, 3.244, -7.461], [-9.726, 5.194, -7.447], [-6.488, 3.252, -7.261], [-9.711, 3.238, -7.276], [-1.606, 0.606, -6.625], [-4.814, 0.624, -6.586], [-11.376, 0.603, -6.587], [-8.093, 0.615, -6.546], [-1.601, 2.599, -6.591], [-11.417, 2.585, -6.505], [-4.809, 2.596, -6.454], [-8.102, 2.573, -6.388], [-4.85, 0.017, -4.682], [-4.855, 3.268, -4.632], [-1.619, 0.008, -4.714], [-1.617, 3.241, -4.715], [-11.343, 0.007, -4.683], [-11.343, 3.251, -4.665], [-8.097, 0.012, -4.651], [-8.097, 3.275, -4.59], [-6.478, 2.62, -3.74], [-6.478, 0.64, -3.74], [-3.239, 2.62, -3.74], [-3.239, 0.64, -3.74], [0.0, 2.62, -3.74], [0.0, 0.64, -3.74], [-9.716, 2.62, -3.74], [-9.716, 0.64, -3.74], [-3.239, 0.008, -1.87], [-3.239, 3.253, -1.87], [0.0, 0.008, -1.87], [0.0, 3.253, -1.87], [-9.716, 0.008, -1.87], [-9.716, 3.253, -1.87], [-6.478, 0.008, -1.87], [-6.478, 3.253, -1.87], [-4.858, 2.62, -0.935], [-4.858, 0.64, -0.935], [-1.619, 2.62, -0.935], [-1.619, 0.64, -0.935], [-11.336, 2.62, -0.935], [-11.336, 0.64, -0.935], [-8.097, 2.62, -0.935], [-8.097, 0.64, -0.935], [-1.619, 0.008, 0.935], [-1.619, 3.253, 0.935], [-11.336, 0.008, 0.935], [-11.336, 3.253, 0.935], [-8.097, 0.008, 0.935], [-8.097, 3.253, 0.935], [-4.858, 0.008, 0.935], [-4.858, 3.253, 0.935], [-3.239, 2.62, 1.87], [-3.239, 0.64, 1.87], [0.0, 2.62, 1.87], [0.0, 0.64, 1.87], [-9.716, 2.62, 1.87], [-9.716, 0.64, 1.87], [-6.478, 2.62, 1.87], [-6.478, 0.64, 1.87], [0.0, 0.008, 3.74], [0.0, 3.253, 3.74], [-9.716, 0.008, 3.74], [-9.716, 3.253, 3.74], [-6.478, 0.008, 3.74], [-6.478, 3.253, 3.74], [-3.239, 0.008, 3.74], [-3.239, 3.253, 3.74], [-1.61, 2.656, 4.708], [-1.628, 0.686, 4.604], [-11.337, 2.632, 4.711], [-11.342, 0.651, 4.66], [-8.092, 2.615, 4.698], [-8.098, 0.642, 4.63], [-4.853, 2.631, 4.698], [-4.863, 0.658, 4.624], [-8.124, 5.109, 6.405], [-4.902, 5.166, 6.411], [-1.672, 5.254, 6.408], [-11.422, 5.234, 6.507], [-1.581, 3.305, 6.624], [-4.822, 3.212, 6.636], [-11.278, 3.243, 6.644], [-8.026, 3.14, 6.665], [-0.082, 0.806, 7.294], [-3.3, 0.695, 7.302], [-6.519, 0.556, 7.32], [-9.726, 0.543, 7.32], [-9.66, 2.452, 7.586], [-3.171, 2.667, 7.603], [-6.389, 2.492, 7.642], [-12.892, 2.801, 7.668], [-9.734, 4.675, 8.906], [-0.851, 0.513, 8.988], [-6.818, 4.969, 9.022], [-3.822, 0.108, 9.035], [-0.046, 3.759, 9.564], [-2.943, 3.134, 9.59], [-5.792, 2.503, 9.636], [-11.486, 1.399, 9.764], [-8.59, 1.915, 9.781], [-10.196, 2.552, 10.987], [-7.332, 3.114, 11.03], [-4.499, 3.686, 11.003], [-11.624, 4.917, 10.972], [-1.629, 4.296, 10.999], [-0.051, 2.123, 11.048], [-2.819, 1.504, 11.061], [-5.67, 0.898, 11.107], [-8.601, 0.293, 11.145], [-10.889, 1.122, 13.401], [-12.319, 3.459, 13.381], [-2.233, 2.835, 13.412], [-3.652, 5.166, 13.446], [-0.789, 0.539, 13.428], [-9.444, 4.014, 13.411], [-5.098, 2.256, 13.442], [-6.535, 4.579, 13.462], [-7.984, 1.693, 13.443], [-1.514, 4.305, 15.788], [-0.054, 1.974, 15.797], [-11.611, 4.895, 15.763], [-4.383, 3.711, 15.809], [-2.922, 1.374, 15.812], [-7.282, 3.143, 15.811], [-5.816, 0.794, 15.802], [-10.166, 2.587, 15.794], [-8.728, 0.252, 15.77], [-2.166, 2.818, 18.205], [-0.748, 0.508, 18.229], [-12.286, 3.405, 18.219], [-5.052, 2.246, 18.174], [-3.615, 5.157, 18.214], [-7.986, 1.683, 18.164], [-6.526, 4.585, 18.185], [-10.86, 1.111, 18.209], [-9.438, 4.022, 18.175]]}}], "notes_on_the_results": {"notes": ["in cell 1 one or more of the contact's atoms have at least four O neighbours, as in their oxide, which the mixed layer's thickness can miss; the barrier is that of this reacted interface", "in cell 1 the two interfaces together hold much more O than the semiconductor's formula gives, as the search could add and remove atoms; a real contact with less O to draw on could have another barrier", "at electron barriers under 0.37 eV the Fermi level is inside r²SCAN's own conduction band, whose electrons may hold the barrier up", "in 1 of its 3 cells the two crystals have mixed, so the interface isn't abrupt: the barrier there is that of the mixed layer found, and not of the contact's own crystal and face, and the interface energy includes the heat of that reaction, as far as this thin cell and short search let it go", "the search could add or remove atoms at the chemical potentials given, as if from a reservoir, and the interface energy includes what that gained; had the two crystals been their only source, with pure elements left over, the same cells would give 0.31 J/m², or less if those elements reacted in turn"]}, "run_times": ["structure search with the learned potential PET-MAD, 4 runs (134 to 184 atoms): 652 to 941 s each on 16 vCPUs (AMD EPYC).", "r²SCAN relaxation in our DFT code, 3 runs (134 to 184 atoms): 230 to 459 s each on 16 vCPUs (AMD EPYC, Intel Xeon).", "r²SCAN single point in our DFT code (134 atoms): 729 s on 16 vCPUs (AMD EPYC).", "r²SCAN single point in our DFT code, 2 runs (179 to 184 atoms): 208 to 215 s each on 16 vCPUs (AMD EPYC)."]}